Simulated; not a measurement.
{"formula": "SrSiN2", "space_group": "P2_1/c", "property": "Seebeck coefficient against doping and temperature", "of": {"carriers": "holes"}, "method": {"name": "Boltzmann equation at a constant relaxation time, on HSE06's bands with spin–orbit coupling, as our own script fitted them to its levels and r²SCAN's", "program": "The DFT code and BoltzTraP2 26.3.1", "known_error": "In our only tests with gaps over 1 eV in r²SCAN, on three oxides and TiCoSb, whose gaps reach 2.2 eV, it fell short of all 14 measured coefficients, typically by a third."}, "notes": ["BoltzTraP2 interpolated the bands from 213 k-points that symmetry leaves distinct, and misses further points near the edges by about 3 meV.", "Each mass is that of one parabolic band with as many holes and the same conductivity or Seebeck coefficient.", "The values without an axis are for grains of all orientations side by side. In so low a symmetry the axes are the conductivity's principal ones, which are found anew at each doping and temperature.", "While one sign of carrier conducts, the coefficient depends on how the relaxation time changes with energy, and not on its length. The second set of values has scattering in proportion to the density of states, which in doped crystals missed measurements by more, nearly always falling short, and sometimes had the wrong sign.", "Doping only moves the Fermi level in the static crystal's bands, which is crude at 10²¹ per cm³. Phonon drag and polarons are left out, and whether the crystal can be so doped or so heated isn't calculated.", "The remaining notes are on the crystal's structure and ground state.", "The gap in r²SCAN is typically 20 to 30% too narrow, by our tests."], "caution": "Some of these results are doubtful; see the notes after them.", "structure": {"cell": {"a": 5.995, "b": 7.273, "c": 5.509, "beta": 113.49}, "sites": [["Sr", "4e", 0.1617, 0.0707, 0.3241], ["Si", "4e", 0.3926, 0.6413, 0.4343], ["N", "4e", 0.2819, 0.7274, 0.1188], ["N", "4e", 0.2932, 0.0899, 0.9162]], "relaxed_in": "r²SCAN", "starting_structure": "a measured one from the Crystallography Open Database"}, "values": {"net_doping_per_cm3": [1e+18, 1e+19, 1e+20, 1e+21], "seebeck_coefficient_microvolt_per_K": {"300 K": [558, 361, 182, 78], "600 K": [679, 482, 290, 131], "900 K": [741, 543, 347, 166]}, "seebeck_coefficient_with_scattering_by_density_of_states_microvolt_per_K": {"300 K": [487, 291, 113, 31], "600 K": [590, 392, 202, 72], "900 K": [659, 461, 268, 109]}, "seebeck_coefficient_by_axis_microvolt_per_K": {"best conducting": {"300 K": [545, 348, 165, 90], "600 K": [703, 506, 313, 145], "900 K": [761, 562, 366, 178]}, "second": {"300 K": [572, 376, 199, 45], "600 K": [642, 444, 251, 90], "900 K": [698, 500, 305, 127]}, "third": {"300 K": [555, 359, 185, 125], "600 K": [719, 521, 332, 169], "900 K": [780, 581, 385, 193]}}, "conductivity_over_relaxation_time_1e18_per_ohm_m_s": {"300 K": [0.024, 0.24, 2.3, 18], "600 K": [0.02, 0.2, 2.0, 17], "900 K": [0.018, 0.18, 1.7, 16]}, "conductivity_over_relaxation_time_by_axis_1e18_per_ohm_m_s": {"best conducting": {"300 K": [0.036, 0.36, 3.3, 33], "600 K": [0.032, 0.32, 3.2, 32], "900 K": [0.031, 0.31, 3.1, 30]}, "second": {"300 K": [0.032, 0.32, 3.2, 18], "600 K": [0.025, 0.25, 2.3, 15], "900 K": [0.018, 0.18, 1.7, 13]}, "third": {"300 K": [0.0041, 0.04, 0.38, 3.9], "600 K": [0.004, 0.04, 0.4, 4.4], "900 K": [0.0042, 0.042, 0.42, 4.4]}}, "fermi_level_below_the_valence_band_top_eV": {"300 K": [-0.1, -0.04, 0.03, 0.16], "600 K": [-0.27, -0.15, -0.02, 0.14], "900 K": [-0.47, -0.29, -0.1, 0.11]}, "conductivity_mass_in_electron_masses": {"300 K": [1.2, 1.2, 1.2, 1.6], "600 K": [1.4, 1.4, 1.4, 1.7], "900 K": [1.6, 1.6, 1.6, 1.8]}, "seebeck_mass_in_electron_masses": {"300 K": [1.6, 1.7, 1.8, 2.7], "600 K": [2.1, 2.1, 2.2, 2.5], "900 K": [2.3, 2.3, 2.3, 2.4]}, "highest_power_factor_over_relaxation_time_1e10_W_per_m_K2_s": {"300 K": 11, "600 K": 29, "900 K": 43}, "doping_at_that_power_factor_per_cm3": {"300 K": 9e+20, "600 K": 9e+20, "900 K": 1e+21}, "seebeck_coefficient_at_that_power_factor_microvolt_per_K": {"300 K": 83, "600 K": 138, "900 K": 166}, "with_a_coefficient_of_at_least_100_microvolt_per_K": {"highest_power_factor_over_relaxation_time_1e10_W_per_m_K2_s": {"300 K": 10}, "doping_at_that_power_factor_per_cm3": {"300 K": 5e+20}, "seebeck_coefficient_at_that_power_factor_microvolt_per_K": {"300 K": 100}}, "gap_of_these_bands_eV": 4.08}, "ground_state": {"method": "r²SCAN", "program": "dft", "energy_above_hull_meV_per_atom": 0, "magnetic_order": "none"}, "notes_on_the_results": {"notes": ["The bands are r²SCAN's, corrected by a fit to HSE06's own levels at 43 k-points. Near the edges the fit misses a point that is left out of it by about 2 meV, on average.", "The bands have a gap of 4.08 eV, against a gap of 3.40 eV in r²SCAN with spin–orbit coupling.", "Within 0.3 eV of their top, the valence bands have maxima at the zone-boundary point k = (0.5, 0, 0) (one valley), at the zone-boundary point k = (0, 0.5, 0) (one valley, 0.16 eV lower) and at Γ (one valley, 0.17 eV lower). Here k is in the reciprocal axes of the conventional cell. Valleys with a barrier of under 15 meV between them count as one.", "The highest power factor is sought among the dopings of 10¹⁷ to 10²¹ per cm³ that give the coefficient the carriers' own sign, and leave the Fermi level within 0.5 eV of the gap. At 900 K it is still rising at one of those limits. At 300 K its coefficient is under 100 μV/K in size, so the carriers' own conduction of heat would leave a poor thermoelectric."]}, "run_times": {"this_property": ["r²SCAN+SOC single point with band energies, 5 runs (16 atoms, 48 k-points): from 10 s (bands at 9 k-points) to 41 s (bands at 140 k-points) on 16 vCPUs (AMD EPYC), summing to 1.8 min.", "Gaussian-process model of a hybrid's correction to the bands, 3 runs: 1 s each on 4 vCPUs (Intel Xeon), summing to 3 s.", "HSE06+SOC single point with band energies, 2 runs (16 atoms, 20 k-points, light settings): 90 s (bands at 15 k-points) and 91 s (bands at 19 k-points) on 16 vCPUs (AMD EPYC).", "BoltzTraP2, band interpolation and Boltzmann transport (16 atoms, 9 bands, 213 irreducible k-points): 5 s on 4 vCPUs (Intel Xeon).", "BoltzTraP2, band interpolation and search for valleys (16 atoms, 9 bands, 213 irreducible k-points): 2 s on 4 vCPUs (Intel Xeon).", "Together these used 77 vCPU-minutes."]}}